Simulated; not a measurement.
{"formula": "LiTl2CeBr6", "space_group": "P2_1/c", "property": "Bader charges", "method": {"name": "r²SCAN+U (U = 1 eV on Ce), with Bader's analysis of the density", "program": "our DFT code", "known_error": "In our tests on over 100 crystals, our DFT code's and VASP's mean charges of an element differed by 0.01 e in the median, and by about 0.3 e at most, in perchlorates, where our DFT code's match a calculation with all the electrons."}, "notes": ["A Bader charge is not an oxidation state: in a salt it's usually smaller, and in an alloy it also counts how the atoms share the space.", "Our own script averages the atoms' charges, and gives any maximum of the density on a bond between two like atoms of a non-metal or metalloid to those atoms.", "The values leave out spin–orbit coupling.", "The remaining notes are on the crystal's structure and ground state.", "In our tests on UO₂, CeO₂ and CeF₃, the gap in r²SCAN+U was about 1 to 3 eV too narrow (against the measured gaps in Chen and Kaltsoyannis, J. Phys. Chem. C 126, 11426, 2022; Lukens et al., Chemical Science, 2023; and Itoh et al., Journal of Luminescence, 2009).", "r²SCAN+U can choose the wrong magnetic order, or give one to a crystal that really has none."], "caution": "The crystal's structure or ground state is in some doubt; see the notes after the results.", "structure": {"cell": {"a": 7.558, "b": 7.98, "c": 13.2, "beta": 124.34}, "sites": [["Li", "2a", 0, 0, 0], ["Tl", "4e", 0.2219, 0.0775, 0.7467], ["Ce", "2d", 0.5, 0, 0.5], ["Br", "4e", 0.1389, 0.2015, 0.4527], ["Br", "4e", 0.2551, 0.6931, 0.4531], ["Br", "4e", 0.3379, 0.018, 0.2412]], "relaxed_in": "r²SCAN+U (U = 1 eV on Ce)", "starting_structure": "a calculated one from the Alexandria database"}, "values": {"mean_charges_e": {"Li": 0.92, "Tl": 0.72, "Ce": 1.99, "Br": -0.72}, "mean_basin_volumes_Å3": {"Li": 4.1, "Tl": 32.9, "Ce": 20.8, "Br": 39.7}}, "ground_state": {"method": "r²SCAN+U", "program": "our DFT code", "energy_above_hull_meV_per_atom": 32, "magnetic_order": "ferromagnetic", "kind_of_order_is_decided_in_this_method": false}, "notes_on_the_results": {"notes": ["The remaining notes are on the crystal's structure and ground state.", "The magnetic order is undecided, since the lowest states are too close to rank with confidence. The spins lie 7.6 Å or more apart and hardly couple, so they would be paramagnetic at all but the lowest temperatures."]}, "run_times": {"this_property": ["Our DFT code, r²SCAN+U single point with Bader charges (20 atoms, 75 k-points, spin-polarised): 58 s on 16 vCPUs (Intel Xeon)."]}}